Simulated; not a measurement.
{"formula": "Ba4PtIn", "space_group": "P2_1/m", "property": "Bader charges", "method": {"name": "r²SCAN, with Bader's analysis of the density", "program": "our DFT code", "known_error": "In our tests on over 100 crystals, our DFT code's and VASP's mean charges of an element differed by 0.01 e in the median, and by about 0.3 e at most, in perchlorates, where our DFT code's match a calculation with all the electrons."}, "notes": ["Sites are numbered by element in the order of the structure's list, and are given only where an element's atoms differ by 0.05 e or more.", "A Bader charge is not an oxidation state: in a salt it's usually smaller, and in an alloy it also counts how the atoms share the space.", "Our own script averages the atoms' charges, and gives any maximum of the density on a bond between two like atoms of a non-metal or metalloid to those atoms.", "Electrons between the atoms, as in an electride, count as an atom's unless the density has a maximum there.", "The values leave out spin–orbit coupling."], "values": {"mean_charges_e": {"Ba": 0.97, "Pt": -1.89, "In": -1.97}, "charges_of_unlike_sites_e": {"Ba1": 0.89, "Ba2": 0.96, "Ba3": 1.01}, "mean_basin_volumes_Å3": {"Ba": 35.1, "Pt": 43.6, "In": 62.9}}, "structure": {"cell": {"a": 6.237, "b": 8.736, "c": 9.248, "beta": 101.32}, "sites": [["Ba", "2e", 0.1098, 0.25, 0.0533], ["Ba", "2e", 0.7721, 0.25, 0.626], ["Ba", "4f", 0.3503, 0.5207, 0.7597], ["Pt", "2e", 0.5955, 0.25, 0.9561], ["In", "2e", 0.2214, 0.25, 0.429]], "relaxed_in": "r²SCAN", "starting_structure": "a calculated one from the Alexandria database"}, "ground_state": {"method": "r²SCAN", "program": "our DFT code", "energy_above_hull_meV_per_atom": 70, "magnetic_order": "none"}, "run_times": {"this_property": ["Our DFT code, r²SCAN single point with Bader charges (12 atoms, 180 k-points): 15 s on 16 vCPUs (AMD EPYC)."]}}